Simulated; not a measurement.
{"formula": "K2NiTeO6", "space_group": "R3", "property": "spin–orbit splittings at the band edges", "method": {"name": "r²SCAN with spin–orbit coupling", "program": "dft", "known_error": "In our tests on 11 semiconductors with no atom heavier than tellurium, r²SCAN's split-off energies were typically 5% under the measured ones (in Carrier and Wei, arXiv:cond-mat/0403409), while its gaps are usually too narrow, and its spin splittings have had only one test against measurement (Sakano et al., arXiv:1205.3005)."}, "notes": ["The bands, and so the gap, were made self-consistent with spin–orbit coupling, with no atom moved.", "Coordinates of k are in the reciprocal axes of the conventional cell.", "The remaining notes are on the crystal's structure and ground state.", "In a compound of low-spin Fe, Co or Ni without moments, the gap in r²SCAN+U can be too wide as well as too narrow."], "values": {"r²SCAN_gap_without_the_coupling_eV": 1.61, "r²SCAN_gap_with_the_coupling_eV": 1.57, "valence_top_at": "near k = (0.33, 0.33, 0.5)", "conduction_bottom_at": "near k = (0.33, 0.33, 0.5)", "valence_spin_splitting_meV": 64, "conduction_spin_splitting_meV": 11}, "structure": {"cell": {"a": 5.129, "c": 18.313}, "sites": [["K", "3a", 0, 0, 0], ["K", "3a", 0, 0, 0.2876], ["Ni", "3a", 0, 0, 0.4769], ["Te", "3a", 0, 0, 0.8081], ["O", "9b", 0.0036, 0.3906, 0.2014], ["O", "9b", 0.0087, 0.6153, 0.0837]], "relaxed_in": "r²SCAN+U (U = 2.4 eV on Ni)", "starting_structure": "a calculated one from the Open Quantum Materials Database"}, "ground_state": {"method": "r²SCAN+U", "program": "dft", "energy_above_hull_meV_per_atom": 61, "magnetic_order": "none"}, "notes_on_the_results": {"notes": ["Without the coupling, neither edge is a threefold level that lies clear of the other bands, so no split-off energy is given.", "Spins at the valence edge: the band's two branches lie 64 meV apart, with their spins along [0 0 1]. The edge is a valley away from the k-points at which time reversal makes them meet, so it has no linear coefficient. Of such points the band comes nearest to the edge at the zone-boundary point k = (0.5, 0, 0.5), 109 meV lower, near which its branches part by 2αk, with α of 0.18 eV Å roughly along [0 1 0] and next to nothing across it.", "Spins at the conduction edge: the band's two branches lie 11 meV apart, with their spins roughly along [0 0 1]. The edge is a valley away from the k-points at which time reversal makes them meet, so it has no linear coefficient."]}, "run_times": {"this_property": ["r²SCAN single point, 2 runs (10 atoms): 6 s (81 k-points) and 12 s (320 k-points) on 4 vCPUs (Intel Xeon).", "r²SCAN single point with band energies, 3 runs (10 atoms, 81 k-points): from 12 s to 22 s (both of those: bands at 45 k-points) on 4 vCPUs (Intel Xeon), summing to 50 s.", "r²SCAN+SOC single point with band energies (10 atoms, 81 k-points, with a search for the band edges over many further k-points): 20 s on 16 vCPUs (Intel Xeon).", "Together these used 9.9 vCPU-minutes."]}}